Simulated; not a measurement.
{"formula": "Ba2Pt6SiB", "space_group": "R-3m", "property": "orbital make-up of the electronic states", "method": {"name": "r²SCAN, with Löwdin's projections of the states", "program": "our DFT code", "known_error": "In our tests on 61 crystals, our DFT code and VASP agreed within 0.05 eV on a centre and 1 point on a share nine times in ten, but another choice of orbitals often changes a share by 10 to 60% of itself, and typically moves a centre by 0.1 eV, or by 0.3 for an early metal's d and 0.7 for a metal's p."}, "notes": ["Our DFT code projects the states on free atoms' orbitals, made orthogonal by Löwdin's method, and our own script averages over energy, so counts and shares are approximate.", "A shell's centre is the mean energy of the middle 80% of its filled states, over all its element's atoms, and its marks are the means around their 10% and 90% points. Its count includes its share of the bonds, so a formally empty shell has one too.", "Energies are from the Fermi level, and states are counted down to −12 eV, or −17 for Ba 5p, Si 3p and B 2p. A shell may have gaps between its marks, so its centre is a mean and needn't be a level. Weight in a distant band can pull a mark far out, and the centre too.", "Densities of states are of both spins, and are converged to about 5%, except beside narrow peaks and in dips. Those at the Fermi level are averaged over about 0.1 eV, so beside a steep edge they take in its tail.", "The rest of the states lies in shells that aren't named, such as most elements' outer s, or in no orbital, as between the atoms. Most metals' empty p shells aren't projected on, so their neighbours' counts and shares take in part of that weight.", "The empty d shell of Ba is projected on for the shares, and not for the counts.", "The d shell of Ba is wide enough to take in part of the neighbours' states, so its weight at the Fermi level can be too high.", "These states are calculated without spin–orbit coupling, which would split Ba 5p and Pt 5d."], "structure": {"cell": {"a": 6.147, "c": 17.504}, "sites": [["Ba", "6c", 0, 0, 0.2866], ["Pt", "18h", 0.1482, 0.8518, 0.1105], ["Si", "3a", 0, 0, 0], ["B", "3b", 0, 0, 0.5]], "relaxed_in": "r²SCAN", "starting_structure": "a calculated one from the Alexandria database"}, "values": {"filled_shells": {"Ba 5p": {"electrons_per_atom": 6.0, "centre_eV": -13.04, "lower_mark_eV": -13.4, "upper_mark_eV": -11.5}, "Pt 5d": {"electrons_per_atom": 9.1, "centre_eV": -3.25, "lower_mark_eV": -5.4, "upper_mark_eV": -1.5}, "Si 3p": {"electrons_per_atom": 3.0, "centre_eV": -4.09, "lower_mark_eV": -7.4, "upper_mark_eV": -1.2}, "B 2p": {"electrons_per_atom": 2.8, "centre_eV": -4.25, "lower_mark_eV": -7.0, "upper_mark_eV": -0.5}}, "states_at_the_fermi_level_per_eV_per_atom": 0.33, "mean_states_per_eV_per_atom_in_ranges_from_the_fermi_level": {"−1.5 to 0 eV": 0.52, "−0.3 to 0 eV": 0.38, "0 to 0.3 eV": 0.35, "0 to 1.5 eV": 0.35}, "shares_at_the_fermi_level_percent": {"Pt 5d": 47, "Ba 5d": 13, "B 2p": 12, "Si 3p": 5, "the rest": 22}, "states_at_the_fermi_level_per_eV_per_atom_of_its_element": {"Ba 5d": 0.22, "Pt 5d": 0.26, "Si 3p": 0.18, "B 2p": 0.38}}, "ground_state": {"method": "r²SCAN", "program": "our DFT code", "energy_above_hull_meV_per_atom": 46, "magnetic_order": "none"}, "notes_on_the_results": {"notes": ["Within 1.5 eV of the Fermi level the density of states, per eV and atom and averaged over about 0.1 eV, is highest (1.39) at the lower end of that range. Within 1.5 eV of the Fermi level it is lowest (0.21) at +0.35 eV."]}, "run_times": {"this_property": ["Our DFT code, r²SCAN single point with density of states, 2 runs (10 atoms, 7×7×7 k-mesh, 13×13×13 k-mesh for the density of states): 22 to 26 s each on 16 vCPUs (AMD EPYC).", "Of these, the runs added for the analysis of the shells (methods run: r²SCAN) used 6.9 vCPU-minutes.", "Of these, the runs added for the analysis of the Fermi level (methods run: r²SCAN) used 5.9 vCPU-minutes.", "A calculation may also rest on runs that weren't added for it."]}}